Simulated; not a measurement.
{"formula": "Li4MnTi3S8", "space_group": "R-3m", "property": "altermagnetism and spin splitting", "method": {"name": "r²SCAN", "program": "dft", "known_error": "Its classing of a given order agreed with a second analysis for all 137 antiferromagnets in our tests, so it is as sure as the calculated order and structure."}, "notes": ["These values belong to the calculated collinear order, which may well not be the real one, and another order would have others.", "The remaining notes are on the crystal's structure and ground state.", "Without a U, r²SCAN can turn an insulating sulfide or selenide with moments into a metal, as r²SCAN did GaV₄S₈ in our tests, though most such metals had no gap in HSE06 either.", "r²SCAN can give a metal moments that are too large, or that the real one lacks, and can choose the wrong order."], "caution": "The crystal's structure or ground state is in some doubt; see the notes after the results.", "structure": {"cell": {"a": 7.09, "c": 18.134}, "sites": [["Li", "3a", 0, 0, 0], ["Li", "9e", 0.5, 0, 0], ["Mn", "3b", 0, 0, 0.5], ["Ti", "9d", 0.5, 0, 0.5], ["S", "6c", 0, 0, 0.2451], ["S", "18h", 0.1634, 0.8366, 0.0886]], "relaxed_in": "r²SCAN", "starting_structure": "a calculated one from the Alexandria database"}, "values": {"is_altermagnet": false, "largest_spin_moment_within_a_sphere_μB": 4.22}, "ground_state": {"method": "r²SCAN", "program": "dft", "energy_above_hull_meV_per_atom": 9, "magnetic_order": "antiferromagnetic", "kind_of_order_is_decided_in_this_method": false}, "notes_on_the_results": {"notes": ["In the calculated order, spins are parallel out to 6.14 Å, and opposed in all of the Mn–Ti pairs at 6.38 Å and in all of the Ti–Ti pairs at 6.38 Å. The real crystal's pattern can be another.", "It isn't an altermagnet, since a translation takes one spin's atoms to the other's, which makes the two spins' bands the same at every k-point. None of the orders that were searched is one.", "The remaining notes are on the crystal's structure and ground state.", "The magnetic order is undecided, since the lowest states are too close to rank with confidence."]}}